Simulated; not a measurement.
{"formula": "Sr2CaS3", "space_group": "Immm", "property": "orbital make-up of the electronic states", "method": {"name": "r²SCAN+rVV10, with Löwdin's projections of the states", "program": "our DFT code", "known_error": "In our tests on 61 crystals, our DFT code and VASP agreed within 0.05 eV on a centre and 1 point on a share nine times in ten, but another choice of orbitals often changes a share by 10 to 60% of itself, and typically moves a centre by 0.1 eV, or by 0.3 for an early metal's d and 0.7 for a metal's p."}, "notes": ["Our DFT code projects the states on free atoms' orbitals, made orthogonal by Löwdin's method, and our own script averages over energy, so counts and shares are approximate.", "A shell's centre is the mean energy of the middle 80% of its filled states, over all its element's atoms, and its marks are the means around their 10% and 90% points. Its count includes its share of the bonds, so a formally empty shell has one too.", "Energies are from the valence-band top, and states are counted down to −17 eV. A shell may have gaps between its marks, so its centre is a mean and needn't be a level. Weight in a distant band can pull a mark far out, and the centre too.", "The shares of the highest filled and the lowest empty state are means over any states that are degenerate with them. Those within 0.3 eV can differ, since a flatter band nearby can outweigh that state.", "The rest of the states lies in shells that aren't named, such as most elements' outer s, or in no orbital, as between the atoms. Most metals' empty p shells aren't projected on, so their neighbours' counts and shares take in part of that weight.", "The empty d shells of Sr and Ca are projected on for the shares, and not for the counts.", "The d shells of Sr and Ca are wide enough to take in part of the neighbours' states, so their weight in the filled states can be too high.", "The remaining notes are on the crystal's structure and ground state.", "The gap in r²SCAN+rVV10 is typically 20 to 30% too narrow, by our tests."], "caution": "The crystal's structure or ground state is in some doubt; see the notes after the results.", "structure": {"cell": {"a": 4.169, "b": 5.921, "c": 12.529}, "sites": [["Sr", "4i", 0, 0, 0.3328], ["Ca", "2a", 0, 0, 0], ["S", "2d", 0.5, 0, 0.5], ["S", "4j", 0.5, 0, 0.1589]], "relaxed_in": "r²SCAN+rVV10", "starting_structure": "a calculated one from the Alexandria database"}, "values": {"filled_shells": {"S 3p": {"electrons_per_atom": 5.5, "centre_eV": -1.2, "lower_mark_eV": -2.1, "upper_mark_eV": -0.6}}, "shares_within_0.3_eV_of_the_valence_band_top_percent": {"S 3p": 93, "Sr 4d": 4, "Ca 3d": 1, "the rest": 2}, "shares_within_0.3_eV_of_the_conduction_band_bottom_percent": {"Sr 4d": 67, "Ca 3d": 27, "S 3p": 2, "the rest": 4}, "shares_of_the_highest_filled_state_percent": {"S 3p": 99, "the rest": 1}, "shares_of_the_lowest_empty_state_percent": {"Sr 4d": 69, "Ca 3d": 27, "the rest": 4}}, "ground_state": {"method": "r²SCAN+rVV10", "program": "our DFT code", "energy_above_hull_meV_per_atom": 17, "magnetic_order": "none"}, "notes_on_the_results": {"notes": ["The remaining notes are on the crystal's structure and ground state.", "Another structure of this formula, one from OQMD in space group P-3m1, lies 5 meV per atom below the crystal."]}, "run_times": {"this_property": ["Our DFT code, r²SCAN+rVV10 single point with density of states, 2 runs (6 atoms, 7×7×7 k-mesh, 14×14×14 k-mesh for the density of states): 14 to 18 s each on 16 vCPUs (AMD EPYC).", "Of these, the runs added for the analysis of the shells (methods run: r²SCAN+rVV10) used 3.7 vCPU-minutes.", "Of these, the runs added for the analysis of the band edges (methods run: r²SCAN+rVV10) used 4.8 vCPU-minutes.", "A calculation may also rest on runs that weren't added for it."]}}